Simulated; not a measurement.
{"formula": "Ta3NbGe2C2", "space_group": "P3m1", "property": "optical response and colour of a metal", "method": {"name": "r²SCAN", "program": "dft", "known_error": "In our tests on 21 metals, its reflectance near 633 nm missed the measured one by 4 percentage points in the median, but by 19 to 28 in copper, TiN and AuAl₂, and in an earlier test by 38 in VN."}, "notes": ["The spectrum is that of independent particles, without local fields or spin–orbit coupling. The free electrons' damping isn't calculated, but taken as 0.1 eV. The transitions between bands are smeared by 0.1 eV, and their lifetimes, which would smooth peaks and dips, are left out.", "A reflectance is a flat surface's at normal incidence, and the colour is that of its mirror reflection in daylight. They and ε are means over polarisations. The film is free-standing and has that mean ε, and the sunlight is AM1.5G. The sphere is far smaller than the wavelength, and a value for a range is a mean over photon energy.", "The lowest plasmon is taken as the first energy at which ε₁ rises through zero with an ε₂ under 2, or under 5 if that zero is sharp. The strongest peak of energy loss can lie far higher. Over 8 eV ε₁ often grazes zero, so the plasmon can be many eV wide, and another zero could have counted. Its energy hasn't been tested against measurement."], "structure": {"cell": {"a": 3.258, "c": 12.349}, "sites": [["Ta", "1a", 0, 0, 0], ["Ta", "1a", 0, 0, 0.3119], ["Ta", "1b", "1/3", "2/3", 0.4986], ["Nb", "1b", "1/3", "2/3", 0.8124], ["Ge", "1a", 0, 0, 0.6555], ["Ge", "1b", "1/3", "2/3", 0.156], ["C", "1c", "2/3", "1/3", 0.4052], ["C", "1c", "2/3", "1/3", 0.908]], "relaxed_in": "r²SCAN", "starting_structure": "a calculated one, made by putting other elements into a structure from the Materials Project or the Crystallography Open Database and relaxing it with the learned potential PET-OMat"}, "values": {"unscreened_plasma_energy_of_free_electrons_eV": 4.64, "least_unscreened_plasma_energy_over_polarisations_eV": 4.51, "polarisation_of_plasmon_and_onset": "none, as they are those of the mean ε", "lowest_plasmon_eV": 21.4, "interband_onset_eV": null, "reflectance_percent": {"450 nm": 49, "550 nm": 50, "633 nm": 54, "650 nm": 55}, "permittivity_at_633_nm": {"ε1": -0.61, "ε2": 20}, "interband_ε2": {"0.5 eV": 32, "0.75 eV": 36, "1 eV": 41, "1.25 eV": 31, "1.5 eV": 29, "2 eV": 19, "3 eV": 19, "5 eV": 11}, "plasmonic_quality_−ε1/ε2_at_633_nm": 0.03, "colour_CIELAB": {"L*": 77, "a*": 1, "b*": 1, "C*": 1}, "sunlight_absorbed_by_an_opaque_piece_percent": 43, "daylight_through_a_10_nm_film_percent": 24, "width_of_hyperbolic_range_eV": 0.0, "absorption_of_a_small_sphere_in_water_um2_per_um3": {"400 to 700 nm": 12, "700 to 1350 nm": 4.4}, "mean_interband_ε2_from_800_to_2500_nm": 34}, "ground_state": {"method": "r²SCAN", "program": "dft", "energy_above_hull_meV_per_atom": 18, "magnetic_order": "none"}, "notes_on_the_results": {"notes": ["The free electrons' plasma energy is 4.64 eV (4.5 across c and 4.9 along c). The mean ε₁ first rises through zero at 0.76 eV, but with an ε₂ of 41 that is too damped to count as a plasmon. The lowest zero that is sharp, or has little loss, is the plasmon at 21.40 eV.", "Up to 8 eV, the mean ε₂ of the transitions between bands has a local peak of 40 at 1.0 eV. It is already over 1 at 0.3 eV, the lowest energy that is looked at, so no onset is given. A clear window, in which it stays under 1 just above the plasmon, is looked for only where the plasmon lies under 5 eV.", "At 633 nm, by axis, ε is 1.1 + 17i across c and −4.0 + 27i along c. Depending on the polarisation, it reflects 50% across c and 61% along c, a contrast of 12 points by the unrounded values.", "The absorption of a small sphere of it in water has no strong, clear peak between 0.5 and 5 eV, but rises to 44 μm² per μm³ by 5 eV. The sphere's plasmon needs ε₁ near −3.5 and a small ε₂.", "From 5.16 eV to 6.44 eV, ε₁ is negative for one polarisation and positive for another, and that is the widest of several such stretches. But to count as hyperbolic it has to be larger in size than ε₂ in both, and no such range is 0.05 eV wide. Within that stretch it comes nearest at 5.69 eV, where ε is −1.8 + 10i across c and 1.8 + 10i along c."]}, "run_times": {"this_property": ["r²SCAN single point with independent-particle optics (8 atoms, 676 k-points, 101 bands, k·p interpolation between the k-points): 95 s on 4 vCPUs (AMD EPYC)."]}}